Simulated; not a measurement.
{"subject": "Diffusion of one Ti adatom at an A step (with a square microfacet) of Ag(111)", "series": ["Adatoms at an A step (with a square microfacet) of Ag(111), in which the adatom changes", "Ti adatoms at an A step (with a square microfacet) of metals' close-packed faces, in which the substrate's metal changes"], "substrate": "The cell has Ag₈₀ and one adatom, in 11.53 × 11.89 Å at 90°, and is 24.9 Å high. It was cut from the fcc crystal (a = 4.077 Å in r²SCAN+rVV10), with close-packed rows along x, and its lowest 40 atoms are held. The slab is the vicinal (3 2 2) face, whose straight steps have no kinks and lie only four or five rows apart. The clean slab was relaxed in each semilocal method, also from one random shake, which found nothing lower by over 0.02 eV. No other reconstruction was tried, whatever the real face does.", "method": {"r²SCAN+rVV10": "Plane-wave PAW in the DFT code, with a cutoff of 450 eV (the middle of a smooth one), 3 × 3 k-points centred on Γ, Gaussian smearing of 0.15 eV extrapolated to zero, and a dipole correction. Spin is collinear, with a free moment. Each site and saddle is converged to 0.03 eV/Å on DFT's own forces, and each saddle's DFT curvature along its path is negative or nearly zero, unless a doubt says otherwise. Forces had an SCF tolerance of 1e-6 eV an atom, which is looser than the default. Each energy had the default, and the program's search for lower electronic states. Its search took in a site that another search had found, and that proved lower in this method.", "PBEsol": "Converged in the same way at its own lattice constant (-0.6%), with a cutoff of 420 eV. It had a search of its own, from r²SCAN+rVV10's paths. Its search took in a site that another search had found, and that proved lower in this method.", "RPBE": "Converged in the same way at its own lattice constant (+3.3%), with a cutoff of 420 eV. r²SCAN+rVV10's points didn't give its barriers, so it had a search of its own, from those paths.", "search": "The learned potential PET-MAD-S v1.6.0 and then PET-OMat-S v1.0.0, corrected to this case's 39 r²SCAN+rVV10 points, proposed the structures. From 19 unlike places it found 4 sites and traced 3 paths between sites, and 1 exchange with one surface atom, of which DFT followed the lowest if it came within about 0.6 eV of the hops. Every energy here is DFT's, but which sites a saddle joins, and the stability of each point in other directions, rest on that corrected potential.", "left_out": "The energies have no zero-point or thermal part, and no spin–orbit coupling. The cell is neutral, and the surface has no defects but those named."}, "known_errors": ["Against 5 measured barriers along steps, r²SCAN+rVV10's median error is 35% (0.27 eV), and against 10 measured Ehrlich–Schwoebel barriers it is 0.15 eV (120% of their mean size), with 0.68 eV the worst. PBEsol's are 39% and 136%, and RPBE's 30% and 98%. Always guessing the median measured value would err by 18% and 0.05 eV (44%), so both miss our marks. It was noticed afterwards that one measured descent probably counts from a trap at the step's brink. Counted so, r²SCAN+rVV10's median error falls to 0.10 eV (85%), which still misses. Real steps have kinks, at which descent can be easier. On flat faces, mostly of metals, r²SCAN+rVV10's barriers have a median error of 26% against 87 measurements, which misses our mark of 20%.", "Against 26 measured adsorption energies of metal atoms, nearly all on metals, r²SCAN+rVV10's median error is 26% (0.53 eV; always guessing the measured median gives 15%), and it binds too strongly in 21. That misses our mark of 10%.", "A harder search from other starts, begun on another potential, was made for 7 random cases of this sort (1 slower one had not ended, and may do worse). It changed none of 27 barriers by over 0.03 eV, and 1 more had a value in only one of the searches. Rearranged structures are only met by chance, and it met one over 0.1 eV below the usual search's lowest in none of those cases.", "In 4 random cases at steps, one more layer with a finer k-mesh and more vacuum changed barriers by a mean of 0.02 eV (4% of their mean size) and at most 0.05 eV, and adsorption energies by a mean of 0.01 eV (1% or less of their mean size) and at most 0.01 eV. It changed one case's Ehrlich–Schwoebel barriers by more, from +0.09 to -0.06 eV by a hop, and from -0.07 to -0.16 by exchange. Wider terraces weren't tried. "], "meanings": "An adsorption energy is from the clean slab and the free atom, and is negative where the atom binds. The terrace's hop runs along the step, between the first and second rows behind the edge's own, though here its highest saddle lies between the second and the third in RPBE. A barrier for descending counts from the lowest site at the brink, or from the terrace's if the brink has none. An Ehrlich–Schwoebel barrier is the descent's saddle less that of the terrace's hop. In an exchange the adatom takes the place of an atom of the edge, and pushes it out to the step's foot. Exchange on the terrace and along the foot isn't covered, though on some (100) faces it is the terrace's easier move. Here the descents count from the brink in RPBE, but from the terrace in PBEsol, so those barriers aren't like for like.", "doubts": ["Some of these results are doubtful; see the notes after them."], "energies_eV": {"barrier for hopping on the terrace": {"PBEsol": 0.052, "RPBE": 0.035}, "barrier for hopping along the step's foot": {"r²SCAN+rVV10": 0.239, "PBEsol": 0.339, "RPBE": 0.272}, "barrier for descending by a hop": {"PBEsol": 0.817, "RPBE": 0.56}, "Ehrlich–Schwoebel barrier, by a hop": {"r²SCAN+rVV10": 0.614, "PBEsol": 0.765, "RPBE": 0.592}, "barrier for descending by exchange": {"PBEsol": 0.23, "RPBE": 0.036}, "Ehrlich–Schwoebel barrier, by exchange": {"r²SCAN+rVV10": 0.187, "PBEsol": 0.178, "RPBE": 0.068}, "energy at the step's foot, from the terrace": {"PBEsol": -0.841, "RPBE": -0.638}, "adsorption energy at the step's foot": {"r²SCAN+rVV10": -3.341, "PBEsol": -4.009, "RPBE": -2.908}, "adsorption energy in the rearranged structure": {"r²SCAN+rVV10": -3.645}}, "not_found": ["The barrier for hopping on the terrace isn't given in r²SCAN+rVV10, as its search lost a lower site.", "The barrier for descending by a hop isn't given in r²SCAN+rVV10, as its search lost a lower site.", "The barrier for descending by exchange isn't given in r²SCAN+rVV10, as its search lost a lower site.", "The energy at the step's foot from the terrace isn't given in r²SCAN+rVV10, as its search lost a lower site."], "agreement_between_methods": ["The barrier for hopping along the step's foot spans 0.100 eV among these 3 methods, or 35% of their mean size.", "The adsorption energy at the step's foot spans 1.101 eV among these 3 methods, or 32% of their mean size.", "Of descent by a hop and descent by exchange, descent by exchange is lower in PBEsol and RPBE.", "They agree on the sign of each energy that more than one of them gives."], "rates_per_second": {"about": "At 25, 100, 250 and 400 °C, for crossing one copy of that saddle from the site that its barrier counts from, by transition-state theory with no tunnelling or recrossing. Every method takes r²SCAN+rVV10's prefactors, which treat the adatom alone, on a held slab, as a quantum harmonic oscillator. The prefactors haven't been checked against measurements, and an error of 0.1 eV in a barrier changes a rate 49-fold at 25 °C and 5.6-fold at 400 °C.", "hopping on the terrace": {"prefactor": "1.8e12, 1.8e12, 1.8e12, 1.8e12 (from vibrations of 2.3, 2.4 and 5.0 THz at the site, and 3.1 and 5.0 THz across the saddle)", "note": "The barrier is under 3 kT from 25 °C in PBEsol and RPBE. The motion is then no longer by separate hops, and the rate is only a scale.", "PBEsol": "2.3e11, 3.5e11, 5.6e11, 7.2e11", "RPBE": "4.5e11, 6.0e11, 8.2e11, 9.7e11", "fastest_over_slowest": "1.9, 1.7, 1.5, 1.3"}, "hopping along the step's foot": {"prefactor": "3.4e12, 3.4e12, 3.3e12, 3.3e12 (from vibrations of 3.0, 4.1 and 4.8 THz at the site, and 3.5 and 5.1 THz across the saddle)", "r²SCAN+rVV10": "3.1e8, 2.0e9, 1.7e10, 5.4e10", "PBEsol": "6.3e6, 8.9e7, 1.8e9, 9.7e9", "RPBE": "8.5e7, 7.1e8, 8.0e9, 3.1e10", "fastest_over_slowest": "49, 22, 9.2, 5.6"}, "descending by a hop": {"prefactor": "2.0e12, 2.0e12, 2.0e12, 2.0e12 (from vibrations of 2.3, 2.4 and 5.0 THz at the site, and 2.9 and 4.6 THz across the saddle)", "PBEsol": "3.2e-2, 1.9e1, 2.7e4, 1.5e6", "RPBE": "7.0e2, 5.6e4, 8.2e6, 1.3e8", "fastest_over_slowest": "2.2e4, 3.0e3, 3.0e2, 84"}, "descending by exchange": {"prefactor": "1.8e12, 1.8e12, 1.8e12, 1.8e12 (assumed to be that for hopping on the terrace, so these rates may be tenfold off or more)", "note": "The barrier is under 3 kT from 25 °C in RPBE. The motion is then no longer by separate hops, and the rate is only a scale.", "PBEsol": "2.3e8, 1.4e9, 1.1e10, 3.4e10", "RPBE": "4.4e11, 5.8e11, 8.0e11, 9.5e11", "fastest_over_slowest": "1.9e3, 4.2e2, 74, 28"}}, "sites_and_saddles_in_r²SCAN+rVV10": {"terrace site": {"nearest_neighbours_A": "1 Ag at 2.71, 2 Ag at 2.72", "distance_beyond_the_edge's_row_A": -3.28, "height_over_the_edge's_row_A": 2.16, "most_displaced_atom_of_the_slab": "Ag, by 0.07 Å", "adatom's_Bader_charge_e": 0.86, "adatom's_Hirshfeld_moment_muB": 2.3, "cell's_moment_muB": 2.5, "change_in_the_work_function_eV": -0.66, "atoms_around_the_adatom_A": "Ti 0.00 0.00 0.00; Ag -0.01 1.22 -2.42; Ag 1.48 -1.26 -1.90; Ag -1.49 -1.26 -1.89; Ag -0.01 -3.59 -1.43; Ag 2.86 1.18 -2.32; Ag -2.87 1.19 -2.32"}, "saddle on the terrace, whose barrier isn't given": {"nearest_neighbours_A": "1 Ag at 2.65, 1 Ag at 2.66, 1 Ag at 2.92", "distance_beyond_the_edge's_row_A": -3.56, "height_over_the_edge's_row_A": 2.14, "most_displaced_atom_of_the_slab": "Ag, by 0.15 Å", "adatom's_Bader_charge_e": 0.88, "adatom's_Hirshfeld_moment_muB": 2.26, "cell's_moment_muB": 2.49, "change_in_the_work_function_eV": -0.64, "adatom's_rough_share_of_the_motion_along_the_path": 0.89, "atoms_around_the_adatom_A": "Ti 0.00 0.00 0.00; Ag 0.53 0.97 -2.41; Ag -1.02 -1.61 -1.86; Ag 1.88 -1.46 -1.70; Ag -2.33 0.89 -2.18; Ag 3.37 0.92 -2.26; Ag 0.48 -3.91 -1.36"}, "saddle of the descent by a hop, whose barrier isn't given": {"nearest_neighbours_A": "2 Ag at 2.69", "distance_beyond_the_edge's_row_A": 1.05, "height_over_the_edge's_row_A": 1.94, "most_displaced_atom_of_the_slab": "Ag, by 0.06 Å", "adatom's_Bader_charge_e": 0.7, "adatom's_Hirshfeld_moment_muB": 2.69, "cell's_moment_muB": 2.97, "change_in_the_work_function_eV": -0.69, "adatom's_rough_share_of_the_motion_along_the_path": 0.97, "atoms_around_the_adatom_A": "Ti 0.00 0.00 0.00; Ag 1.50 0.65 -2.14; Ag -1.50 0.65 -2.14; Ag 0.00 3.04 -2.46; Ag -1.44 -1.57 -3.90; Ag 1.44 -1.57 -3.90"}, "saddle of the descent by exchange, whose barrier isn't given": {"nearest_neighbours_A": "1 Ag at 2.63, 1 Ag at 2.66, 1 Ag at 2.77, 1 Ag at 2.99", "distance_beyond_the_edge's_row_A": -0.89, "height_over_the_edge's_row_A": 1.62, "most_displaced_atom_of_the_slab": "Ag, by 1.15 Å, with its neighbours 1 Ag at 2.61, 1 Ti at 2.63, 1 Ag at 2.74, 1 Ag at 2.99 Å", "adatom's_Bader_charge_e": 0.99, "adatom's_Hirshfeld_moment_muB": 2.05, "cell's_moment_muB": 2.38, "change_in_the_work_function_eV": -0.39, "adatom's_rough_share_of_the_motion_along_the_path": 0.32, "atoms_around_the_adatom_A": "Ti 0.00 0.00 0.00; Ag 0.59 -2.25 -1.24; Ag -1.29 1.36 -1.90; Ag 1.64 1.29 -1.82; Ag -2.43 -1.15 -1.31; Ag 3.07 -1.08 -1.30; Ag -1.21 -0.96 -3.77; Ag 1.60 -0.96 -3.73"}, "site at the step's foot": {"nearest_neighbours_A": "2 Ag at 2.76, 1 Ag at 2.82, 2 Ag at 2.86", "distance_beyond_the_edge's_row_A": 2.51, "height_over_the_edge's_row_A": -0.05, "most_displaced_atom_of_the_slab": "Ag, by 0.09 Å", "adatom's_Bader_charge_e": 1.01, "adatom's_Hirshfeld_moment_muB": 2.13, "cell's_moment_muB": 2.47, "change_in_the_work_function_eV": -0.29, "atoms_around_the_adatom_A": "Ti 0.00 0.00 0.00; Ag 1.49 0.26 -2.31; Ag -1.49 0.26 -2.31; Ag 0.00 -2.19 -1.78; Ag 1.45 2.44 -0.40; Ag -1.45 2.44 -0.40; Ag 0.00 2.71 -2.83; Ag 2.87 -2.16 -1.76; Ag -2.87 -2.16 -1.77"}, "saddle along the step's foot": {"energy_over_the_terrace_site_eV": -0.524, "nearest_neighbours_A": "1 Ag at 2.65, 1 Ag at 2.87, 2 Ag at 2.88", "distance_beyond_the_edge's_row_A": 2.98, "height_over_the_edge's_row_A": -0.08, "most_displaced_atom_of_the_slab": "Ag, by 0.23 Å", "adatom's_Bader_charge_e": 0.97, "adatom's_Hirshfeld_moment_muB": 2.19, "cell's_moment_muB": 2.55, "change_in_the_work_function_eV": -0.35, "adatom's_rough_share_of_the_motion_along_the_path": 0.9, "atoms_around_the_adatom_A": "Ti 0.00 0.00 0.00; Ag 0.00 0.76 -2.53; Ag 0.00 2.82 -0.50; Ag -1.43 -1.71 -1.82; Ag 1.44 -1.71 -1.82; Ag -2.86 0.70 -2.27; Ag 2.87 0.70 -2.27; Ag -2.85 2.88 -0.48; Ag 2.86 2.88 -0.48"}, "rearranged structure": {"energy_over_the_terrace_site_eV": -1.068, "nearest_neighbours_A": "1 Ag at 2.80, 1 Ag at 2.82, 1 Ag at 2.83, 1 Ag at 2.84, 1 Ag at 2.88, 1 Ag at 2.89, 1 Ag at 2.90, 1 Ag at 2.92", "distance_beyond_the_edge's_row_A": 0.1, "height_over_the_edge's_row_A": -0.01, "most_displaced_atom_of_the_slab": "Ag, by 2.92 Å, with its neighbours 1 Ag at 2.73, 1 Ag at 2.78, 1 Ag at 2.81, 1 Ag at 2.83, 1 Ti at 2.84 Å", "adatom's_Bader_charge_e": 1.18, "adatom's_Hirshfeld_moment_muB": 1.72, "cell's_moment_muB": 2.1, "change_in_the_work_function_eV": -0.09, "atoms_around_the_adatom_A": "Ti 0.00 0.00 0.00; Ag -1.41 0.34 -2.39; Ag 1.47 0.34 -2.39; Ag -0.01 -2.14 -1.86; Ag 1.54 -2.35 0.44; Ag -2.87 0.12 0.01; Ag 1.45 2.47 -0.39; Ag -1.41 2.50 -0.39; Ag 2.92 0.06 0.06; Ag -2.85 -2.10 -1.77; Ag 0.03 2.81 -2.86; Ag 2.97 -2.11 -1.88"}}, "clean_surface": {"work_function_eV": {"r²SCAN+rVV10": 4.37, "PBEsol": 4.47, "RPBE": 4.13}}, "free_atom": {"moment_muB": {"r²SCAN+rVV10": 4.0, "PBEsol": 4.0, "RPBE": 3.7}, "note": "Each is that method's lowest state, while the real atom has 2 unpaired electrons (by ASE's table)."}, "notes_on_the_results": {"doubts": ["The search met a structure in which the atom has gone beneath the surface, or displaced or reacted with its atoms, and which is 0.30 eV lower in r²SCAN+rVV10, 0.44 eV lower in PBEsol and 0.53 eV lower in RPBE. So any barriers are those of a metastable adatom, and the barrier to that structure, which isn't given in r²SCAN+rVV10, may be lower."]}, "run_times": ["r²SCAN+rVV10 relaxation of a bulk metal in the DFT code (1 atoms): 8 s on 8 vCPUs (AMD EPYC).", "r²SCAN+rVV10 relaxation of a clean slab (80 atoms): 582 s on 16 vCPUs (AMD EPYC).", "search for sites and paths on the learned potential PET-MAD-S v1.6.0 (81 atoms): 339 s on 8 vCPUs (Intel Xeon).", "r²SCAN+rVV10 single points that steer the search in the DFT code, 11 runs (81 atoms): 20 to 44 s each on one H100.", "search for sites and paths on the learned potential PET-OMat-S v1.0.0, corrected to the DFT points so far, 14 runs (81 atoms): 127 to 558 s each on 8 vCPUs (AMD EPYC, Intel Xeon).", "r²SCAN+rVV10 points that settle a minimum, and its search for lower states, in the DFT code, 5 runs (81 atoms): 37 to 105 s each on one H100.", "r²SCAN+rVV10 points that settle a saddle, and its search for lower states, in the DFT code, 4 runs (81 atoms): 68 to 114 s each on one H100.", "r²SCAN+rVV10 single point of a clean slab, with the search for lower states, in the DFT code (80 atoms): 479 s on 16 vCPUs (AMD EPYC).", "r²SCAN+rVV10 states of a free atom in the DFT code (1 atoms): 146 s on 8 vCPUs (AMD EPYC).", "r²SCAN+rVV10 single points for the adatom's vibrations in the DFT code, 5 runs (81 atoms): 64 to 124 s each on one H100.", "PBEsol relaxation of a bulk metal in the DFT code (1 atoms): 8 s on 8 vCPUs (AMD EPYC).", "PBEsol relaxation of a clean slab, 2 runs (80 atoms): 45 to 281 s each on 16 vCPUs (AMD EPYC).", "PBEsol single point of a clean slab, with the search for lower states, in the DFT code (80 atoms): 314 s on 16 vCPUs (AMD EPYC).", "PBEsol states of a free atom in the DFT code (1 atoms): 24 s on 8 vCPUs (AMD EPYC).", "PBEsol points that settle a minimum, and its search for lower states, in the DFT code, 6 runs (81 atoms): 35 to 80 s each on one H100.", "PBEsol points that settle a saddle, and its search for lower states, in the DFT code, 5 runs (81 atoms): 41 to 60 s each on one H100.", "RPBE relaxation of a bulk metal in the DFT code (1 atoms): 8 s on 8 vCPUs (AMD EPYC).", "RPBE relaxation of a clean slab, 2 runs (80 atoms): 29 to 292 s each on 16 vCPUs (AMD EPYC).", "RPBE single point of a clean slab, with the search for lower states, in the DFT code (80 atoms): 360 s on 16 vCPUs (AMD EPYC).", "RPBE states of a free atom in the DFT code (1 atoms): 65 s on 8 vCPUs (AMD EPYC).", "RPBE points that settle a minimum, and its search for lower states, in the DFT code, 6 runs (81 atoms): 37 to 72 s each on one H100.", "RPBE points that settle a saddle, and its search for lower states, in the DFT code, 7 runs (81 atoms): 48 to 121 s each on one H100.", "RPBE single points that steer the search in the DFT code, 7 runs (81 atoms): 12 to 29 s each on one H100.", "PBEsol single points that steer the search in the DFT code, 6 runs (81 atoms): 12 to 20 s each on one H100."]}